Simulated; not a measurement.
{"formula": "HfRu", "space_group": "Pm-3m", "property": "relaxed structure and ground state", "method": {"name": "LDA", "program": "dft", "in_general": "The crystal is relaxed with density functional theory in a plane-wave PAW code, using LDA, the local density approximation, with spin. DFT starts from a learned potential's guess (PET-MAD or PET-OMat) where that lies near the starting structure, and from the starting structure too where the guess goes far. A few collinear magnetic orders are tried wherever a moment survives, and the relaxation keeps the starting symmetry unless such an order lowers it. All this is at 0 K, for perfectly ordered crystals, without zero-point energy, spin–orbit coupling, a Hubbard U or long-range dispersion forces.", "caveats": ["Its PAW files were made for PBE, and in tests two programs' LDA formation energies typically differed by 0.01 eV per atom, and by 0.02 in oxides."]}, "structure": {"cell": {"a": 3.182}, "sites": [["Hf", "1a", 0, 0, 0], ["Ru", "1b", 0.5, 0.5, 0.5]], "relaxed_in": "LDA", "starting_structure": "a measured one from the Crystallography Open Database", "before_relaxation": {"space_group": "Pm-3m", "cell": {"a": 3.233}, "sites": [["Hf", "1a", 0, 0, 0], ["Ru", "1b", 0.5, 0.5, 0.5]]}}, "values": {"volume_Å3_per_atom": 16.1, "density_g_per_cm3": 14.41, "formation_energy_eV_per_atom": -0.766, "band_gap_eV": 0.0, "magnetic_order": "none"}, "measured": ["Measured at an unlisted temperature: a = 3.233 Å (Moscow university chemistry bulletin 27, 96, 1972; COD 1538250). The relaxed volume is 4.7% smaller."], "notes_on_the_results": {"notes": ["Relaxed HfRu: space group Pm-3m, 2 atoms in the primitive cell, 16.10 Å³ per atom, 14.41 g/cm³", "Neighbours: Hf has 8 Ru at 2.76 Å and 6 Hf at 3.18 Å. Ru has 8 Hf at 2.76 Å and 6 Ru at 3.18 Å.", "Formation energy: −0.766 eV per atom, from hcp Hf (space group P6_3/mmc) and hcp Ru (space group P6_3/mmc).", "Magnetism: no moments. No lower state came from starting with parallel spins.", "Band gap (LDA): none, so it is a metal. Its electrons could fill whole bands, but these overlap the next by at least 1.68 eV. The density of states at the Fermi level, averaged over about 0.1 eV, is 0.21 per eV per atom."]}, "run_times": {"this_calculation": ["LDA single point, 4 runs (2 atoms): from 3 s (256 k-points, spin-polarised) to 4 s (13×13×13 k-mesh, spin-polarised, light settings) on 4 vCPUs, summing to 14 s.", "LDA relaxation, 2 runs (2 atoms, 4 steps): 7 s (2,916 k-points) and 7 s (6,912 k-points) on 4 vCPUs.", "LDA single point with band energies (2 atoms, 1,372 k-points, bands at 231 k-points): 5 s on 4 vCPUs (Intel Xeon).", "Together these used 2.2 vCPU-minutes."]}}